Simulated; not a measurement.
{"formula": "Pt2Ge3", "space_group": "P6_3/mmc", "property": "Bader charges", "method": {"name": "r²SCAN, with Bader's analysis of the density", "program": "our DFT code", "known_error": "In our tests on over 100 crystals, our DFT code's and VASP's mean charges of an element differed by 0.01 e in the median, and by about 0.3 e at most, in perchlorates, where our DFT code's match a calculation with all the electrons."}, "notes": ["Sites are numbered by element in the order of the structure's list, and are given only where an element's atoms differ by 0.05 e or more.", "A Bader charge is not an oxidation state: in a salt it's usually smaller, and in an alloy it also counts how the atoms share the space.", "Our own script averages the atoms' charges, and gives any maximum of the density on a bond between two like atoms of a non-metal or metalloid to those atoms.", "Electrons between the atoms, as in an electride, count as an atom's unless the density has a maximum there.", "The values leave out spin–orbit coupling."], "caution": "The crystal's structure or ground state is in some doubt; see the notes after the results.", "structure": {"cell": {"a": 4.058, "c": 12.465}, "sites": [["Pt", "4f", "1/3", "2/3", 0.1402], ["Ge", "2b", 0, 0, 0.25], ["Ge", "4f", "1/3", "2/3", 0.5678]], "relaxed_in": "r²SCAN", "starting_structure": "a calculated one from the Alexandria database"}, "values": {"mean_charges_e": {"Pt": -0.87, "Ge": 0.58}, "charges_of_unlike_sites_e": {"Ge1": 0.5, "Ge2": 0.63}, "mean_basin_volumes_Å3": {"Pt": 21.2, "Ge": 15.5}}, "ground_state": {"method": "r²SCAN", "program": "our DFT code", "energy_above_hull_meV_per_atom": 53, "magnetic_order": "none"}, "notes_on_the_results": {"notes": ["The remaining notes are on the crystal's structure and ground state.", "The crystal lies 53 meV per atom above another structure of this formula, one from the Materials Project in space group Pnma."]}, "run_times": {"this_property": ["Our DFT code, r²SCAN single point with Bader charges (10 atoms, 576 k-points): 31 s on 4 vCPUs (AMD EPYC)."]}}